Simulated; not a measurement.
{"formula": "Ba2MgAu3Sb4", "space_group": "P-4m2", "property": "Mössbauer parameters", "of": {"nucleus": "197Au"}, "method": {"name": "r²SCAN+rVV10", "program": "dft", "known_error": "Those of linear gold(I) were 11 to 38% too small, and those of square-planar gold(III) up to 1.9 mm/s off, most of all where the measured one is near zero."}, "notes": ["Spin–orbit coupling is left out, which can move the gradients at and beside Au and Sb. In our tests it moved some heavy elements' by next to nothing, and Bi's in Bi₂Se₃ by over half."], "structure": {"cell": {"a": 4.834, "c": 11.521}, "sites": [["Ba", "2g", 0, 0.5, 0.2557], ["Mg", "1a", 0, 0, 0], ["Au", "1b", 0.5, 0.5, 0], ["Au", "2g", 0, 0.5, 0.6287], ["Sb", "1c", 0.5, 0.5, 0.5], ["Sb", "1d", 0, 0, 0.5], ["Sb", "2g", 0, 0.5, 0.8643]], "relaxed_in": "r²SCAN+rVV10", "starting_structure": "a calculated one from the Alexandria database"}, "values": {"sites": {"Au1": {"isomer_shift_mm_per_s": null, "quadrupole_splitting_mm_per_s": -0.34, "Vzz_1e21_V_per_m2": -3.16, "asymmetry": 0, "Vzz_axis": "along c"}, "Au2": {"isomer_shift_mm_per_s": null, "quadrupole_splitting_mm_per_s": -0.82, "Vzz_1e21_V_per_m2": -7.74, "asymmetry": 0.02, "Vzz_axis": "along c (towards a neighbouring Sb)"}}}, "ground_state": {"method": "r²SCAN+rVV10", "program": "dft", "energy_above_hull_meV_per_atom": 53, "magnetic_order": "none"}, "notes_on_the_results": {"notes": ["The parameters are for atoms at rest. Velocities are for the γ ray of 77.3 keV. The splitting has the sign of eQVzz, for the ground level's tabulated quadrupole moment Q of +547 mb (Stone, IAEA, INDC(NDS)-0833, 2021). A site's number counts its element's sites in the structure's order.", "At Au1 the isomer shift comes out as +0.77 mm/s.", "At Au2 the isomer shift comes out as +1.84 mm/s.", "By Löwdin's projections in the DFT code, Au1's d orbitals hold 9.76 electrons, and dxy + dx²−y² − (dxz + dyz)/2 − dz² is +0.01, with z along the axis of Vzz; Au2's d orbitals hold 9.66 electrons, and dxy + dx²−y² − (dxz + dyz)/2 − dz² is −0.01, with z along the axis of Vzz. These counts move charge from anions to cations, so they compare only between sites with like neighbours, and to about 0.03 electron. A positive imbalance makes Vzz more positive, but uneven p orbitals, which aren't counted, often outweigh it.", "The isomer shift is against a source in Pt, from the density at the nucleus by a straight line that is fitted to the measured shifts of 12 sites. It misses those by nearly a fifth of their range, so the shift isn't given as a value."]}, "run_times": {"this_property": ["r²SCAN+rVV10 single point with electric field gradients (10 atoms, 1,440 k-points): 2.2 min on 4 vCPUs (Intel Xeon).", "r²SCAN+rVV10 single point with electric field gradients on a coarser k-mesh as a check (10 atoms, 726 k-points): 3.1 min on 4 vCPUs (Intel Xeon).", "r²SCAN+rVV10 single point (10 atoms, 300 k-points): 47 s on 4 vCPUs (AMD EPYC).", "Together these used 24 vCPU-minutes."]}}